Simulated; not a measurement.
{"series": "Ions by the loss of X from Y(OiPr)2X, in the gas", "what_changes": "the ligand X", "about": "These values are gathered from the members' own records, and the series may have further members that aren't given here. A pair of members is compared in the methods that have both. The methods disagree on it if two put it in opposite orders, each by more than any stated margin, and it's otherwise too close to tell if one is within that margin. Signs are counted likewise. A percentage is null where the mean size is within the margin. Agreement between methods doesn't show that they're right.", "quantities": [{"quantity": "the threshold at 0 K of dissociative attachment, with the electron on what is lost, in eV", "methods_and_checks": ["A threshold is the least energy that an electron has to bring for the parts at rest, with no barrier or resonance calculated, and a negative one means that the step gives out energy. Single points in PySCF, in a triple-zeta basis with diffuse functions (quadruple zeta for CCSD(T)), on ωB97X-D3(BJ) structures, with a shared spin–orbit shift and, unless the value is vertical, zero-point energy. A member may never have been made. Each ion has the lowest form that any start reached. Other isomers weren't searched for, and may lie lower. Thresholds of attachment aren't checked against measurements."], "members": [{"member": "e⁻ + YH(OiPr)2 → Y(OiPr)2 + H⁻ (X = H)", "ωB97M-V": 2.27, "PBE0-D3(BJ)": 2.15, "r²SCAN-D4": 2.1, "B2GP-PLYP-D3(BJ)": 2.28}, {"member": "e⁻ + Y(NH2)(OiPr)2 → Y(OiPr)2 + NH2⁻ (X = NH2, amido)", "ωB97M-V": 3.43, "PBE0-D3(BJ)": 3.31, "r²SCAN-D4": 3.28, "B2GP-PLYP-D3(BJ)": 3.32}, {"member": "e⁻ + Y(OH)(OiPr)2 → Y(OiPr)2 + OH⁻ (X = OH, hydroxo)", "ωB97M-V": 3.62, "PBE0-D3(BJ)": 3.46, "r²SCAN-D4": 3.47, "B2GP-PLYP-D3(BJ)": 3.48}], "agreement": {"margin": 0.05, "all methods": {"on_each_member's_sign": {"agree": 3, "disagree": 0}, "on_each_pair's_order": {"agree": 3, "disagree": 0}}, "PBE0-D3(BJ) against ωB97M-V": {"on_each_member's_sign": {"agree": 3, "disagree": 0}, "on_each_pair's_order": {"agree": 3, "disagree": 0}, "mean_difference": -0.133, "mean_absolute_difference_as_percent_of_the_mean_size": 4.3, "mean_absolute_difference_in_changes_between_members_as_percent_of_their_mean_size": 3.0}, "r²SCAN-D4 against ωB97M-V": {"on_each_member's_sign": {"agree": 3, "disagree": 0}, "on_each_pair's_order": {"agree": 3, "disagree": 0}, "mean_difference": -0.157, "mean_absolute_difference_as_percent_of_the_mean_size": 5.0, "mean_absolute_difference_in_changes_between_members_as_percent_of_their_mean_size": 1.5}, "B2GP-PLYP-D3(BJ) against ωB97M-V": {"on_each_member's_sign": {"agree": 3, "disagree": 0}, "on_each_pair's_order": {"agree": 3, "disagree": 0}, "mean_difference": -0.08, "mean_absolute_difference_as_percent_of_the_mean_size": 2.8, "mean_absolute_difference_in_changes_between_members_as_percent_of_their_mean_size": 11.1}}}, {"quantity": "the threshold at 0 K of dissociative ionisation, in eV", "methods_and_checks": ["A threshold is the least energy that an electron has to bring for the parts at rest, with no barrier or resonance calculated, and a negative one means that the step gives out energy. Single points in PySCF, in a triple-zeta basis with diffuse functions (quadruple zeta for CCSD(T)), on ωB97X-D3(BJ) structures, with a shared spin–orbit shift and, unless the value is vertical, zero-point energy. A member may never have been made. Each ion has the lowest form that any start reached. Other isomers weren't searched for, and may lie lower. The check that follows covers only the members that are marked as within it. On 16 measured thresholds of dissociative ionisation (of halomethanes, three hydrides and three carbonyls), ωB97M-V is off by a mean of 0.25 eV (2.1%), which passes the limit of 3% that was set beforehand, as do its trends."], "members": [{"member": "e⁻ + YH(OiPr)2 → Y(OiPr)2⁺ + H + 2 e⁻ (X = H)", "ωB97M-V": 8.31, "PBE0-D3(BJ)": 8.07, "r²SCAN-D4": 8.07, "B2GP-PLYP-D3(BJ)": 8.13}, {"member": "e⁻ + Y(NH2)(OiPr)2 → Y(OiPr)2⁺ + NH2 + 2 e⁻ (X = NH2, amido)", "ωB97M-V": 9.39, "PBE0-D3(BJ)": 9.18, "r²SCAN-D4": 9.1, "B2GP-PLYP-D3(BJ)": 9.3}, {"member": "e⁻ + Y(OH)(OiPr)2 → Y(OiPr)2⁺ + OH + 2 e⁻ (X = OH, hydroxo)", "ωB97M-V": 10.6, "PBE0-D3(BJ)": 10.37, "r²SCAN-D4": 10.37, "B2GP-PLYP-D3(BJ)": 10.55}], "agreement": {"margin": 0.05, "all methods": {"on_each_member's_sign": {"agree": 3, "disagree": 0}, "on_each_pair's_order": {"agree": 3, "disagree": 0}}, "PBE0-D3(BJ) against ωB97M-V": {"on_each_member's_sign": {"agree": 3, "disagree": 0}, "on_each_pair's_order": {"agree": 3, "disagree": 0}, "mean_difference": -0.227, "mean_absolute_difference_as_percent_of_the_mean_size": 2.4, "mean_absolute_difference_in_changes_between_members_as_percent_of_their_mean_size": 1.3}, "r²SCAN-D4 against ωB97M-V": {"on_each_member's_sign": {"agree": 3, "disagree": 0}, "on_each_pair's_order": {"agree": 3, "disagree": 0}, "mean_difference": -0.253, "mean_absolute_difference_as_percent_of_the_mean_size": 2.7, "mean_absolute_difference_in_changes_between_members_as_percent_of_their_mean_size": 2.6}, "B2GP-PLYP-D3(BJ) against ωB97M-V": {"on_each_member's_sign": {"agree": 3, "disagree": 0}, "on_each_pair's_order": {"agree": 3, "disagree": 0}, "mean_difference": -0.107, "mean_absolute_difference_as_percent_of_the_mean_size": 1.1, "mean_absolute_difference_in_changes_between_members_as_percent_of_their_mean_size": 5.7}}}, {"quantity": "the threshold at 0 K of dissociative attachment, with the electron on what remains, in eV", "methods_and_checks": ["A threshold is the least energy that an electron has to bring for the parts at rest, with no barrier or resonance calculated, and a negative one means that the step gives out energy. Single points in PySCF, in a triple-zeta basis with diffuse functions (quadruple zeta for CCSD(T)), on ωB97X-D3(BJ) structures, with a shared spin–orbit shift and, unless the value is vertical, zero-point energy. A member may never have been made. Each ion has the lowest form that any start reached. Other isomers weren't searched for, and may lie lower. Thresholds of attachment aren't checked against measurements."], "members": [{"member": "e⁻ + YH(OiPr)2 → Y(OiPr)2⁻ + H (X = H)", "ωB97M-V": 2.21, "PBE0-D3(BJ)": 2.03, "r²SCAN-D4": 2.14, "B2GP-PLYP-D3(BJ)": 2.03}, {"member": "e⁻ + Y(NH2)(OiPr)2 → Y(OiPr)2⁻ + NH2 (X = NH2, amido)", "ωB97M-V": 3.28, "PBE0-D3(BJ)": 3.14, "r²SCAN-D4": 3.17, "B2GP-PLYP-D3(BJ)": 3.2}, {"member": "e⁻ + Y(OH)(OiPr)2 → Y(OiPr)2⁻ + OH (X = OH, hydroxo)", "ωB97M-V": 4.5, "PBE0-D3(BJ)": 4.33, "r²SCAN-D4": 4.44, "B2GP-PLYP-D3(BJ)": 4.45}], "agreement": {"margin": 0.05, "all methods": {"on_each_member's_sign": {"agree": 3, "disagree": 0}, "on_each_pair's_order": {"agree": 3, "disagree": 0}}, "PBE0-D3(BJ) against ωB97M-V": {"on_each_member's_sign": {"agree": 3, "disagree": 0}, "on_each_pair's_order": {"agree": 3, "disagree": 0}, "mean_difference": -0.163, "mean_absolute_difference_as_percent_of_the_mean_size": 4.9, "mean_absolute_difference_in_changes_between_members_as_percent_of_their_mean_size": 1.7}, "r²SCAN-D4 against ωB97M-V": {"on_each_member's_sign": {"agree": 3, "disagree": 0}, "on_each_pair's_order": {"agree": 3, "disagree": 0}, "mean_difference": -0.08, "mean_absolute_difference_as_percent_of_the_mean_size": 2.4, "mean_absolute_difference_in_changes_between_members_as_percent_of_their_mean_size": 2.2}, "B2GP-PLYP-D3(BJ) against ωB97M-V": {"on_each_member's_sign": {"agree": 3, "disagree": 0}, "on_each_pair's_order": {"agree": 3, "disagree": 0}, "mean_difference": -0.103, "mean_absolute_difference_as_percent_of_the_mean_size": 3.1, "mean_absolute_difference_in_changes_between_members_as_percent_of_their_mean_size": 5.7}}}]}